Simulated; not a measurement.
{"formula": "V8Fe", "space_group": "I4/mmm", "property": "electric field gradients and quadrupole couplings", "method": {"name": "r²SCAN", "program": "dft", "known_error": "In our tests on 74 crystals, none a known magnet or with a U, 83 quadrupole couplings lay typically 10% from the measured ones, but small ones can be far off, and in four salts with nearly degenerate d orbitals Fe's Mössbauer splittings were mostly 1.6 to 3 times too large."}, "notes": ["The gradients are for atoms at rest. Vzz is the tensor's principal value of largest size. A coupling is the size of eQVzz/h, for the isotope's tabulated quadrupole moment Q (Stone, IAEA, INDC(NDS)-0833, 2021). A site's number counts its element's sites in the structure's order.", "The gradients are those of the magnetic state, whose order, uneven filling of the orbitals or slight distortion can give a site a gradient or an asymmetry that the structure's symmetry forbids. Where it makes a site's atoms differ, the largest is given. An NQR line leaves out the hyperfine field of that order, which would split it.", "The remaining notes are on the crystal's structure and ground state.", "r²SCAN puts the magnetic metals Cr, Fe and Co too low in energy beside many of their compounds, so one that has been made can seem unstable, most of all where that element is among its competing phases.", "r²SCAN can give a metal moments that are too large, or that the real one lacks, and can choose the wrong order."], "caution": "Some of these results are doubtful; see the notes after them.", "structure": {"cell": {"a": 8.884, "c": 2.951}, "sites": [["V", "8h", 0.3361, 0.3361, 0], ["V", "8i", 0.333, 0, 0], ["Fe", "2a", 0, 0, 0]], "relaxed_in": "r²SCAN", "starting_structure": "a calculated one from the Open Quantum Materials Database"}, "values": {"sites": {"V1": {"Vzz_1e21_V_per_m2": 0.39, "asymmetry": 0.08, "Vzz_axis": "at right angles to c", "isotope": "51V", "quadrupole_coupling_size_MHz": 0.491, "highest_NQR_line_MHz": 0.105}, "V2": {"Vzz_1e21_V_per_m2": 0.86, "asymmetry": 0.57, "Vzz_axis": "at right angles to c", "isotope": "51V", "quadrupole_coupling_size_MHz": 1.08, "highest_NQR_line_MHz": 0.223}, "Fe": {"Vzz_1e21_V_per_m2": 2.77, "asymmetry": 0.0}}}, "ground_state": {"method": "r²SCAN", "program": "dft", "energy_above_hull_meV_per_atom": 2, "magnetic_order": "ferrimagnetic"}, "notes_on_the_results": {"notes": ["By Löwdin's projections, V1's d orbitals hold 4.01 electrons, and dxy + dx²−y² − (dxz + dyz)/2 − dz² is −0.10, with z along the axis of Vzz; V2's d orbitals hold 4.06 electrons, and dxy + dx²−y² − (dxz + dyz)/2 − dz² is −0.01, with z along the axis of Vzz. These counts move charge from anions to cations, so they compare only between sites with like neighbours, and to about 0.03 electron. A positive imbalance makes Vzz more positive, but uneven p orbitals, which aren't counted, often outweigh it.", "At Fe, a coarser mesh of k-points may change the gradient by up to a quarter, or by 0.04 × 10²¹ V/m² where it is small."]}, "run_times": {"this_property": ["r²SCAN single point with electric field gradients, 2 runs (9 atoms, spin-polarised): 48 s (1,500 k-points) and 88 s (3,993 k-points) on 16 vCPUs (AMD EPYC).", "r²SCAN single point (9 atoms, 768 k-points, spin-polarised): 2.1 min on 4 vCPUs (AMD EPYC).", "Together these used 45 vCPU-minutes."]}}